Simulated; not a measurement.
{"formula": "Bi3In5O12", "space_group": "Ia-3d", "property": "relaxed structure and formation energy", "method": {"name": "r²SCAN", "program": "dft", "known_error": "On oxides and halides in our tests, it missed measured formation enthalpies by 0.07 eV per atom and volumes by 1% on average. Its competing phases and elements may have used any of our builds. Put on one zero, their energies agreed within 0.13 meV per atom in nine of ten, but about one magnetic run in fifty ended in another state."}, "notes": ["A learned potential took the relaxation's first steps, and DFT finished it. No distortion of lower symmetry was looked for, except any that an order of spins or orbitals brings, so the crystal may be unstable against one.", "The values with spin–orbit coupling rest on a further run, with no atom moved. All the others leave it out. In our tests on four compounds of Pb, formation energies lay 0.12 eV per atom below measured enthalpies on average without the coupling, and 0.03 below with it.", "The hull is built from a list of measured and predicted phases of these elements, in the same method. Most of those were relaxed by a learned potential and then loosely by DFT, which in a few left the potential's cell as it was.", "Without spin–orbit coupling, which lowers free atoms of Tl, Pb, Bi and Po, the cohesive energy is too high.", "A label such as In1 counts that element's sites, in the structure's order.", "The formation energy is relative to rhombohedral Bi, tetragonal In and O₂ molecules.", "Our list of phases has no other structure of this formula, so none was compared.", "With spin–orbit coupling a gap in r²SCAN is usually too narrow, so it needn't be nearer the real one than the gap without."], "caution": "Some of these results are doubtful; see the notes after them.", "values": {"formation_energy_eV_per_atom": -1.52, "energy_above_hull_meV_per_atom": 118, "cohesive_energy_eV_per_atom": 4.17, "band_gap_eV": 2.87, "gap_is_direct": false, "least_direct_gap_eV": 2.98, "density_g_per_cm3": 7.97, "volume_Å3_per_atom": 14.51, "magnetic_order": "none", "formation_energy_with_spin_orbit_eV_per_atom": -1.441, "band_gap_with_spin_orbit_eV": 2.55, "least_direct_gap_with_spin_orbit_eV": 2.66, "dimensions_of_bonding": 3, "is_polar": false, "nearest_neighbours_Å": {"In–O": 2.04, "Bi–O": 2.51}, "neighbours": {"Bi": "8 O (4 at 2.51 and 4 at 2.55 Å)", "In1": "6 O at 2.17 Å [InO₆ octahedron, angles 81 to 99°]", "In2": "4 O at 2.04 Å [InO₄ tetrahedron, angles 98 to 115°]", "O": "2 In at 2.04 and 2.17 Å (123° apart) and 2 Bi at 2.51 and 2.55 Å"}, "shortest_distances_of_other_pairs_Å": {"Bi–In": 3.31, "In–In": 3.7}, "lowest_mixture_of_other_formulas": [{"formula": "In2O3", "space_group": "Ia-3", "share_of_atoms": 0.625, "formation_energy_eV_per_atom": -1.851, "structure_is_from": "the Materials Project"}, {"formula": "Bi2O3", "space_group": "P2_1/c", "share_of_atoms": 0.375, "formation_energy_eV_per_atom": -1.284, "structure_is_from": "the Materials Project"}], "energy_above_that_mixture_meV_per_atom": 118}, "structure": {"cell": {"a": 13.242}, "sites": [["Bi", "24c", 0.125, 0, 0.25], ["In", "16a", 0, 0, 0], ["In", "24d", 0.375, 0, 0.25], ["O", "96h", 0.0239, 0.0609, 0.6504]], "relaxed_in": "r²SCAN", "before_relaxation": {"source": "a calculated one from the Alexandria database", "space_group": "Ia-3d", "cell": {"a": 13.385}, "sites": [["Bi", "24c", 0.125, 0, 0.25], ["In", "16a", 0, 0, 0], ["In", "24d", 0.375, 0, 0.25], ["O", "96h", 0.0232, 0.061, 0.6509]]}}, "notes_on_the_results": {"notes": ["Through its 8 O, Bi shares edges with 4 Bi and 6 In, and corners with 4 In. Through its 6 O, In1 shares edges with 6 Bi, and corners with 6 In (In–O–In 123°). Through its 4 O, In2 shares edges with 2 Bi, and corners with 4 Bi and 4 In (In–O–In 123°).", "No moments survive from a start with parallel spins.", "The band gap is indirect, from Γ to a point near k = (0.46, 0.42, 0.4). The least direct gap lies at a point near k = (0.52, 0.37, 0.37). Here k is in the reciprocal axes of the conventional cell.", "Its band edges weren't searched for again with spin–orbit coupling, so its gap with that may be too wide.", "Without spin–orbit coupling, a wide gap in r²SCAN of an oxide of Bi is typically within about 10% of the measured edge of absorption."]}, "run_times": {"relaxation_and_ground_state": ["The learned potential PET-MAD, first guess at the structure, which DFT may not use (80 atoms): 12 s on 4 vCPUs (Intel Xeon).", "r²SCAN single point, 3 runs (80 atoms): from 16 s (2×2×2 k-mesh) to 3.4 min (2×2×2 k-mesh, spin-polarised) on 4 vCPUs, summing to 4.2 min.", "r²SCAN relaxation (80 atoms, 2×2×2 k-mesh, 5 steps): 9 s on 16 vCPUs (AMD EPYC).", "r²SCAN single point with band energies (80 atoms, 2×2×2 k-mesh, bands at 8 k-points): 27 s on 4 vCPUs (AMD EPYC 9R45).", "r²SCAN single point with band energies, 3 runs (80 atoms, 2×2×2 k-mesh): from 4 s (bands at 8 k-points) to 4 s (bands at 31 k-points) on one H100 GPU, summing to 12 s.", "r²SCAN+SOC single point with band energies (80 atoms, 2×2×2 k-mesh, bands at 9 k-points): 70 s on 16 vCPUs (AMD EPYC).", "r²SCAN+SOC single point with band energies (80 atoms, 2×2×2 k-mesh, bands at 9 k-points): 6 s on one H100 GPU.", "Together these used 41 vCPU-minutes and 18 s of an H100."]}}